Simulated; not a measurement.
{"formula": "Rb3La3US8", "space_group": "R-3m", "property": "effective masses", "method": {"name": "r²SCAN+rVV10 without spin–orbit coupling or phonons, as the bare bands' conductivity masses, averaged over each edge's carriers at 300 K", "program": "The DFT code and BoltzTraP2 26.3.1"}, "notes": ["A carrier's mass is the harmonic mean over directions.", "The distance to the next band is the least at one k-point, among the states within 0.1 eV of the edge.", "The masses are averaged over magnetic domains.", "A density-of-states mass is that of one band with both spins which would hold as many carriers.", "The moments are held in their order, which a real crystal may have lost at 300 K. Another order, even of nearly the same energy, can halve or double a heavy mass.", "Values are capped at 50 mₑ. A heavier mass is only rough, and the interpolation's noise can make it far too light.", "In reality an actinide's 5f bands are much changed by spin–orbit coupling and by correlation, which are left out, so the figures for any edge that is made of them are only a rough guide.", "Coordinates of k are in the reciprocal axes of the conventional cell.", "The remaining notes are on the crystal's structure and ground state.", "A partly filled 5f shell has several states in r²SCAN, and a calculation can end in one that is up to 0.1 eV per atom above the lowest, with another gap and another ranking of the magnetic orders.", "The ground state's moments on uranium are the spins alone, without the orbital moments that spin–orbit coupling brings. The real moments on uranium, and their order, may be quite different, or they may vanish.", "r²SCAN puts the filled 5f levels of uranium too high and the empty ones too low, so the real gap may be much wider than r²SCAN's.", "r²SCAN+rVV10 can choose the wrong magnetic order, or give one to a crystal that really has none."], "caution": "Some of these results are doubtful; see the notes after them.", "values": {"electron_mass_mₑ": 3.0, "electron_masses_by_direction_mₑ": {"in the ab plane": 2.0, "along c": "over 50"}, "electron_density_of_states_mass_mₑ": 2.7, "effective_density_of_conduction_states_at_300_K_per_cm3": 1.1e+20, "conduction_bottom_at": "zone-boundary point k = (0, 0.5, 1)", "distance_to_the_next_conduction_band_of_its_spin_eV": 0.21, "distance_to_the_conduction_bottom_of_the_other_spin_eV": 0.75, "hole_mass_mₑ": 3.3, "hole_masses_by_direction_mₑ": {"in the ab plane": 2.2, "along c": "over 50"}, "hole_density_of_states_mass_mₑ": 2.2, "effective_density_of_valence_states_at_300_K_per_cm3": 8.4e+19, "valence_top_at": "Γ", "distance_to_the_next_valence_band_of_its_spin_eV": 0.3, "distance_to_the_valence_top_of_the_other_spin_eV": 1.7}, "structure": {"cell": {"a": 8.477, "c": 23.007}, "sites": [["Rb", "9d", 0.5, 0, 0.5], ["La", "9e", 0.5, 0, 0], ["U", "3a", 0, 0, 0], ["S", "6c", 0, 0, 0.2666], ["S", "18h", 0.1578, 0.8422, 0.0633]], "relaxed_in": "r²SCAN+rVV10", "starting_structure": "a calculated one from the Alexandria database"}, "ground_state": {"method": "r²SCAN+rVV10", "program": "dft", "energy_above_hull_meV_per_atom": 31, "magnetic_order": "ferromagnetic", "kind_of_order_is_decided_in_this_method": false}, "notes_on_the_results": {"notes": ["Electrons, whose edge lies at the zone-boundary point k = (0, 0.5, 1): 2.05 mₑ in the ab plane and 110 along c, with a harmonic mean of 3.04. Their density-of-states mass, that of one band with both spins which would hold as many carriers as all their valleys do, is 2.71 mₑ. At the edge's own wavevector, the next band of its spin lies 0.28 eV higher. Among the states within 0.1 eV of the edge, that vertical distance falls to about 0.21 eV. The other spin's edge lies about 0.75 eV higher.", "HSE06 puts the conduction bottom at Γ, so the electrons' masses may differ from these.", "The gap of these bands, 0.59 eV, is well under HSE06's, 2.62, so their edges may be other states than the real ones, or have other shapes.", "The remaining notes are on the crystal's structure and ground state.", "The magnetic order is undecided, since an order that lay near or below parallel spins in rougher runs has no final run on this structure.", "A distortion to a lower symmetry shifts atoms by up to 0.01 Å, which is averaged out in the structure that is given."], "on_the_method": {"known_error": "We have no test on magnets or on bands as narrow as its electrons' and holes', whose masses depend strongly on the functional, and whose real carriers often hop as small polarons."}}, "run_times": {"this_property": ["r²SCAN+rVV10 single point with band energies, 5 runs (15 atoms, 84 k-points, spin-polarised): from 31 s (bands at 39 k-points) to 1.8 min (bands at 320 k-points) on 16 vCPUs (AMD EPYC), summing to 5.5 min.", "BoltzTraP2, band interpolation and Boltzmann transport (15 atoms, 5 bands, 376 irreducible k-points): 3 s on 4 vCPUs (AMD EPYC).", "Together these used 88 vCPU-minutes."]}}